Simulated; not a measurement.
{"formula": "Cd3SeF4", "space_group": "Cc", "property": "orbital make-up of the electronic states", "method": {"name": "r²SCAN, with Löwdin's projections of the states", "program": "our DFT code", "known_error": "In our tests on 61 crystals, our DFT code and VASP agreed within 0.05 eV on a centre and 1 point on a share nine times in ten, but another choice of orbitals often changes a share by 10 to 60% of itself, and typically moves a centre by 0.1 eV, or by 0.3 for an early metal's d and 0.7 for a metal's p."}, "notes": ["Our DFT code projects the states on free atoms' orbitals, made orthogonal by Löwdin's method, and our own script averages over energy, so counts and shares are approximate.", "A shell's centre is the mean energy of the middle 80% of its filled states, over all its element's atoms, and its marks are the means around their 10% and 90% points. Its count includes its share of the bonds, so a formally empty shell has one too.", "What a shell has below the lowest energy that is counted, as in the 2s bands of N, O and F, is left out, so its count can be short.", "In our tests against measurement (in arXiv:1505.05245 and arXiv:2007.11150), r²SCAN put the d states of Zn and Cd 1.6 to 3.2 eV too high.", "Energies are from the valence-band top, and states are counted down to −12 eV, or −17 for Cd 4d. A shell may have gaps between its marks, so its centre is a mean and needn't be a level. Weight in a distant band can pull a mark far out, and the centre too.", "The shares of the highest filled and the lowest empty state are means over any states that are degenerate with them. Those within 0.3 eV can differ, since a flatter band nearby can outweigh that state.", "These states are calculated without spin–orbit coupling, which would split Se 4p.", "The remaining notes are on the crystal's structure and ground state.", "The gap of a halide in r²SCAN is typically 25 to 35% too narrow, by our tests."], "caution": "Some of these results are doubtful; see the notes after them.", "structure": {"cell": {"a": 13.137, "b": 5.58, "c": 8.118, "beta": 107.92}, "sites": [["Cd", "4a", 0, 0.0031, 0], ["Cd", "4a", 0.122, 0.4903, 0.255], ["Cd", "4a", 0.2936, 0.0428, 0.0971], ["Se", "4a", 0.3118, 0.2873, 0.3791], ["F", "4a", 0.0178, 0.1795, 0.2646], ["F", "4a", 0.1265, 0.285, 0.992], ["F", "4a", 0.1587, 0.1735, 0.6396], ["F", "4a", 0.4634, 0.1578, 0.1108]], "relaxed_in": "r²SCAN", "starting_structure": "a calculated one from the Alexandria database"}, "values": {"filled_shells": {"Cd 4d": {"electrons_per_atom": 10.0, "centre_eV": -6.49, "lower_mark_eV": -7.0, "upper_mark_eV": -4.9}, "Se 4p": {"electrons_per_atom": 5.1, "centre_eV": -0.81, "lower_mark_eV": -4.0, "upper_mark_eV": -0.1}, "F 2p": {"electrons_per_atom": 5.8, "centre_eV": -3.16, "lower_mark_eV": -5.6, "upper_mark_eV": -1.9}}, "shares_within_0.3_eV_of_the_valence_band_top_percent": {"Se 4p": 66, "F 2p": 19, "Cd 4d": 8, "the rest": 7}, "shares_within_0.3_eV_of_the_conduction_band_bottom_percent": {"Se 4p": 4, "F 2p": 2, "the rest": 93}, "shares_of_the_highest_filled_state_percent": {"Se 4p": 66, "F 2p": 19, "Cd 4d": 8, "the rest": 6}, "shares_of_the_lowest_empty_state_percent": {"Se 4p": 1, "the rest": 98}}, "ground_state": {"method": "r²SCAN", "program": "our DFT code", "energy_above_hull_meV_per_atom": 56, "magnetic_order": "none"}, "notes_on_the_results": {"notes": ["The rest of the states lies in shells that aren't named, such as most elements' outer s, or in no orbital, as between the atoms. At the conduction-band bottom it is so large that the named shells are a poor description. Most metals' empty p shells aren't projected on, so their neighbours' counts and shares take in part of that weight."]}, "run_times": {"this_property": ["Our DFT code, r²SCAN single point with density of states (16 atoms, 100 k-points, 847-point k-mesh for the density of states): 2.7 min on 16 vCPUs (Intel Xeon)."]}}